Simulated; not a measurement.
{"formula": "KLiSO4", "space_group": "P6_3", "property": "spin–orbit splittings at the band edges", "method": {"name": "r²SCAN with spin–orbit coupling", "program": "dft", "known_error": "In our tests on 11 semiconductors with no atom heavier than tellurium, r²SCAN's split-off energies were typically 5% under the measured ones (in Carrier and Wei, arXiv:cond-mat/0403409), while its gaps are usually too narrow, and its spin splittings have had only one test against measurement (Sakano et al., arXiv:1205.3005)."}, "notes": ["The bands, and so the gap, were made self-consistent with spin–orbit coupling, with no atom moved.", "Coordinates of k are in the reciprocal axes of the conventional cell.", "The remaining notes are on the crystal's structure and ground state.", "The gap in r²SCAN is typically 20 to 30% too narrow, by our tests."], "values": {"r²SCAN_gap_without_the_coupling_eV": 6.11, "r²SCAN_gap_with_the_coupling_eV": 6.11, "valence_top_at": "near k = (0, 0, 0.33)", "conduction_bottom_at": "Γ", "valence_spin_splitting_meV": 12, "conduction_spin_splitting_meV": 0, "conduction_spin_splitting_coefficient_α_eV_Å": "under 0.05"}, "structure": {"cell": {"a": 5.11, "c": 8.71}, "sites": [["K", "2a", 0, 0, 0], ["Li", "2b", "1/3", "2/3", 0.1871], ["S", "2b", "1/3", "2/3", 0.7983], ["O", "2b", "1/3", "2/3", 0.9683], ["O", "6c", 0.0574, 0.3946, 0.7432]], "relaxed_in": "r²SCAN", "starting_structure": "a measured one from the Crystallography Open Database"}, "ground_state": {"method": "r²SCAN", "program": "dft", "energy_above_hull_meV_per_atom": 0, "magnetic_order": "none"}, "notes_on_the_results": {"notes": ["Without the coupling, neither edge is a threefold level that lies clear of the other bands, so no split-off energy is given.", "Spins at the valence edge: the band's two branches lie 12 meV apart. The edge lies 0.120 Å⁻¹ from A, where time reversal makes them meet, and 26 meV higher than the band there. That is more than the splitting, so the edge has been moved by something else, and no linear coefficient describes it. Close to A the band's branches part by 2αk, with α of 0.43 eV Å along [0 0 1] and next to nothing across it, which doesn't count as the edge's.", "Spins at the conduction edge: the band's two branches lie within 1 meV of each other. Near Γ they have no splitting that is linear in k, or one with a coefficient under 0.05 eV Å."]}, "run_times": {"this_property": ["r²SCAN+SOC single point with band energies (14 atoms, 75 k-points, with a search for the band edges over many further k-points): 21 s on 16 vCPUs (AMD EPYC)."]}}